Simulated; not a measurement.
{"formula": "Sr3La2PuN6", "space_group": "C2/m", "property": "magnetic ordering temperature, exchange couplings and magnons", "method": {"name": "r²SCAN fit to collinear orders' energies, with a classical Monte Carlo", "program": "The DFT code and UppASD 6.0.2", "known_error": "Our tests had too few crystals with such spins to give its error."}, "notes": ["These values belong to the calculated collinear order, which may well not be the real one, and another order would have others.", "The couplings are from the energies of collinear orders, with the relaxed crystal held. 10 runs were made, in cells of up to 24 atoms. The k-meshes have 48 to 50 points.", "The Curie–Weiss temperature is much rougher than an ordering temperature, and can have the wrong sign where couplings compete.", "With the same couplings, quantum spins S would have mean-field and Curie–Weiss temperatures (S + 1)/S times as large as these classical ones.", "The remaining notes are on the crystal's structure and ground state.", "A partly filled 5f shell has several states in r²SCAN, and a calculation can end in one that is up to 0.1 eV per atom above the lowest, with another gap and another ranking of the magnetic orders.", "r²SCAN puts the filled 5f levels of plutonium too high and the empty ones too low, so the real gap may be much wider than r²SCAN's.", "r²SCAN can choose the wrong magnetic order, or give one to a crystal that really has none."], "caution": "The crystal's structure or ground state is in some doubt; see the notes after the results.", "structure": {"cell": {"a": 6.395, "b": 11.016, "c": 6.38, "beta": 109.52}, "sites": [["Sr", "2a", 0, 0, 0], ["Sr", "4g", 0, 0.341, 0], ["La", "4h", 0, 0.1638, 0.5], ["Pu", "2d", 0, 0.5, 0.5], ["N", "4i", 0.2604, 0, 0.7183], ["N", "8j", 0.2101, 0.3583, 0.7042]], "relaxed_in": "r²SCAN", "starting_structure": "a calculated one from the Alexandria database"}, "values": {"curie_temperature_K": null}, "ground_state": {"method": "r²SCAN", "program": "dft", "energy_above_hull_meV_per_atom": 0, "magnetic_order": "ferromagnetic", "kind_of_order_is_decided_in_this_method": false}, "notes_on_the_results": {"notes": ["Because of the f moments of Pu, none of the figures below is given as a value.", "They are fitted to E = −Σ J e·e over pairs of unit vectors, so a positive J favours parallel spins. There are 5 couplings, out to 8.2 Å, which take in those of longer bonds. They have as many terms as there are energies, so nothing tests the fit. The spins are Pu 2.0 μB, by the orders' net moments. Spin–orbit coupling is left out, and the functional describes the f moments of Pu badly, so what follows may be far from the truth.", "The chief couplings in meV, each with the first atom's number of such neighbours: Pu–Pu +2.33 (4 at 6.38 Å), −0.78 (2 at 6.38 Å), +0.08 (2 at 6.38 Å), −0.12 (2 at 7.37 Å), +0.09 (4 at 8.22 Å).", "All of one atom's couplings add up to: Pu +8.04 meV.", "In the model this order is stable against every small turn, so no spiral, canting or other order lies lower.", "In a classical Monte Carlo (UppASD) it orders at 16 K, against 31 K in mean field. The Curie–Weiss temperature is +31 K for these classical spins.", "Magnons, by UppASD's linear spin-wave theory without anisotropy: their band is 19 meV wide, and the stiffness D of ħω = Dq² is 21 meV Å², the geometric mean of three principal values that run from 4.3 to 150. That is an exchange stiffness A of 0.08 pJ/m.", "The remaining notes are on the crystal's structure and ground state.", "The ground state's moments on plutonium are the spins alone, without the orbital moments that spin–orbit coupling brings. The real moments on plutonium, and their order, may be quite different, or they may vanish.", "The magnetic order is undecided, since the lowest states are too close to rank with confidence.", "The gap depends on the order: in r²SCAN and on the same k-points, another state, with opposed spins and no net moment, has a gap that is 0.25 eV wider."]}, "run_times": {"this_property": ["r²SCAN single point, 10 runs (24 atoms, spin-polarised): from 32 s to 99 s (both of those: 48 k-points) on 16 vCPUs, summing to 9.6 min.", "UppASD, classical Heisenberg Monte Carlo temperature scan with the model's ground state and spin waves (1 spin and 7 couplings per cell, supercells of some thousands of spins): 21 s on 16 vCPUs (AMD EPYC).", "Together these used 2.7 vCPU-hours."]}}